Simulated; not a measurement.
{"series": "Permittivity and gap: perovskite AZrO₃ with 1 Sc for Zr and 1 interstitial H in 8 formula units, in the lowest arrangement found, stress-free", "what_changes": "A", "about": "These values are gathered from the members' own records, and the series may have further members that aren't given here. A pair of members is compared in the methods that have both. The methods disagree on it if two put it in opposite orders, each by more than any stated margin, and it's otherwise too close to tell if one is within that margin. Signs are counted likewise. A percentage is null where the mean size is within the margin. Agreement between methods doesn't show that they're right.", "quantities": [{"quantity": "1000 over the mean static permittivity", "methods_and_checks": ["DFT in VASP at 0 K, in small ordered cells, from structures that the learned potential PET-MAD proposed. Each functional has its own relaxations. A ferroelectric cell's permittivity is that of one frozen domain. So a dopant or strain that makes it more polar can lower it here, and yet raise it at room temperature, by bringing the Curie point nearer. No such permittivity has a check against measurements. Of the checks against measurements that bear on such cells, r²SCAN+rVV10 passed 2 and missed 1, as the members' records say. It missed the check of changes with doping and alloying. A doped cell is one arrangement in one shape of cell, either of which can decide the sign of a change."], "members": [{"member": "Ba", "r²SCAN+rVV10": 23.6, "PBEsol": 20.6, "LDA": 23.0}, {"member": "Sr", "note": "By formal charges, its ions' shifts give a polarisation in µC/cm² of 1.8 in r²SCAN+rVV10, 2.1 in PBEsol and 2.3 in the LDA. Its own record lists a doubt.", "r²SCAN+rVV10": 31.7, "PBEsol": 29.1, "LDA": 32.9}], "agreement": {"margin": 0.4, "all methods": {"on_each_member's_sign": {"agree": 2, "disagree": 0}, "on_each_pair's_order": {"agree": 1, "disagree": 0}}, "PBEsol against r²SCAN+rVV10": {"on_each_member's_sign": {"agree": 2, "disagree": 0}, "on_each_pair's_order": {"agree": 1, "disagree": 0}, "mean_difference": -2.8, "mean_absolute_difference_as_percent_of_the_mean_size": 10.1, "mean_absolute_difference_in_changes_between_members_as_percent_of_their_mean_size": 4.9}, "LDA against r²SCAN+rVV10": {"on_each_member's_sign": {"agree": 2, "disagree": 0}, "on_each_pair's_order": {"agree": 1, "disagree": 0}, "mean_difference": 0.3, "mean_absolute_difference_as_percent_of_the_mean_size": 3.3, "mean_absolute_difference_in_changes_between_members_as_percent_of_their_mean_size": 22.2}}}, {"quantity": "the permittivity between fields of ±1 MV/cm along the most polarisable axis", "methods_and_checks": ["DFT in VASP at 0 K, in small ordered cells, from structures that the learned potential PET-MAD proposed. Each functional has its own relaxations. For such cells it has no check against measurements. A doped cell is one arrangement in one shape of cell, either of which can decide the sign of a change."], "members": [{"member": "Ba", "r²SCAN+rVV10": 45.2, "PBEsol": 53.4, "LDA": 46.6}, {"member": "Sr", "note": "Its own record lists a doubt.", "r²SCAN+rVV10": 34.7, "PBEsol": 38.6, "LDA": 34.1}], "agreement": {"margin": 1.4, "all methods": {"on_each_member's_sign": {"agree": 2, "disagree": 0}, "on_each_pair's_order": {"agree": 1, "disagree": 0}}, "PBEsol against r²SCAN+rVV10": {"on_each_member's_sign": {"agree": 2, "disagree": 0}, "on_each_pair's_order": {"agree": 1, "disagree": 0}, "mean_difference": 6.05, "mean_absolute_difference_as_percent_of_the_mean_size": 15.1, "mean_absolute_difference_in_changes_between_members_as_percent_of_their_mean_size": 41.0}, "LDA against r²SCAN+rVV10": {"on_each_member's_sign": {"agree": 2, "disagree": 0}, "on_each_pair's_order": {"agree": 1, "disagree": 0}, "mean_difference": 0.4, "mean_absolute_difference_as_percent_of_the_mean_size": 2.5, "mean_absolute_difference_in_changes_between_members_as_percent_of_their_mean_size": 19.0}}}, {"quantity": "the gap, in eV", "methods_and_checks": ["DFT in VASP at 0 K, in small ordered cells, from structures that the learned potential PET-MAD proposed. Each functional has its own relaxations, but for the hybrids and any G₀W₀, which are on the r²SCAN+rVV10 structures. Of the checks against measurements that bear on such cells, HSE06 passed 1 and missed none, as the members' records say. A doped cell is one arrangement in one shape of cell, either of which can decide the sign of a change."], "members": [{"member": "Ba", "r²SCAN+rVV10": 3.66, "PBEsol": 3.18, "LDA": 3.22, "HSE06": 4.68, "dielectric-dependent hybrid": 5.02}, {"member": "Sr", "note": "Its own record lists a doubt.", "r²SCAN+rVV10": 4.24, "PBEsol": 3.71, "LDA": 3.72, "HSE06": 5.32, "dielectric-dependent hybrid": 5.78}], "agreement": {"margin": 0.02, "all methods": {"on_each_member's_sign": {"agree": 2, "disagree": 0}, "on_each_pair's_order": {"agree": 1, "disagree": 0}}, "PBEsol against r²SCAN+rVV10": {"on_each_member's_sign": {"agree": 2, "disagree": 0}, "on_each_pair's_order": {"agree": 1, "disagree": 0}, "mean_difference": -0.505, "mean_absolute_difference_as_percent_of_the_mean_size": 12.8, "mean_absolute_difference_in_changes_between_members_as_percent_of_their_mean_size": 8.6}, "LDA against r²SCAN+rVV10": {"on_each_member's_sign": {"agree": 2, "disagree": 0}, "on_each_pair's_order": {"agree": 1, "disagree": 0}, "mean_difference": -0.48, "mean_absolute_difference_as_percent_of_the_mean_size": 12.2, "mean_absolute_difference_in_changes_between_members_as_percent_of_their_mean_size": 13.8}, "HSE06 against r²SCAN+rVV10": {"on_each_member's_sign": {"agree": 2, "disagree": 0}, "on_each_pair's_order": {"agree": 1, "disagree": 0}, "mean_difference": 1.05, "mean_absolute_difference_as_percent_of_the_mean_size": 26.6, "mean_absolute_difference_in_changes_between_members_as_percent_of_their_mean_size": 10.3}, "dielectric-dependent hybrid against r²SCAN+rVV10": {"on_each_member's_sign": {"agree": 2, "disagree": 0}, "on_each_pair's_order": {"agree": 1, "disagree": 0}, "mean_difference": 1.45, "mean_absolute_difference_as_percent_of_the_mean_size": 36.7, "mean_absolute_difference_in_changes_between_members_as_percent_of_their_mean_size": 31.0}}}]}